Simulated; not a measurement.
{"fragment": "CCCCC", "formula": "C5", "face": "Rh(211)", "about": "Part of a survey of atoms and small clusters of C, B, Si and P, some with N or O, which a precursor or co-reactant might leave in the thermal atomic layer deposition of Rh on itself. The slab was cut from the crystal at rev-vdW-DF2's lattice (a = 3.811 Å), and is 8.4 Å thick, with its lowest 50% of atoms held. It has (111) terraces three atoms wide, between (100) steps. In rev-vdW-DF2's tests of this slab with Cl, CO and an adatom, a finer k-mesh than the energies' moved an energy of adsorption by up to 0.02 eV (1.3%), a wider cell (where the site was the same) by 0.006 eV (0.4%), and more held layers by 0.03 eV (1.7%), where the percentages are of those energies' mean size. The clean slab has no moment in rev-vdW-DF2, but r²SCAN+rVV10 has a magnetic state that is 2 meV an atom lower, which isn't used.", "method": "Plane-wave PAW DFT. rev-vdW-DF2 made the structures and vibrations, from starts that learned potentials proposed, and r²SCAN+rVV10, optB88-vdW and RPBE are single points on those structures. optB88-vdW is close kin to rev-vdW-DF2, so their agreement shows little, and RPBE has no dispersion, so it binds large fragments too weakly. A star marks what is adsorbed. Each fragment is alone in its cell on a clean face, where a film that grows is crowded and rough. Energies are electronic, with no zero-point energy unless they say so. The slab is Rh72, with its lowest 36 atoms held, in a cell of 1.07 nm² by 22.5 Å, with a dipole correction. Its k-mesh is 2×2 shifted for structures and 3×3 for energies, which are extrapolated from a Gaussian smearing of 0.2 eV. Each energy had a search for lower electronic states. rev-vdW-DF2's also tested for a magnet, and the other methods have spin only where it found one. Free molecules and solids were relaxed in rev-vdW-DF2 too, in cells and meshes of their own, and each method has one cutoff for them and the slab. Atoms count as bonded within 1.22 times the sum of their covalent radii plus 0.1 Å, and hollows of different stacking aren't told apart. Wavenumbers are with the slab held still, so by the reduced mass the stretch of a bond to one of its atoms is too low, by up to about half where that atom is much the lighter.", "search": "The learned potential PET-MAD relaxed 112 starts, which were made by docking it at random sites. It then tried 96 changes to the lowest. Another learned potential relaxed 144 more starts. DFT relaxed 5 of the proposed structures.", "known_errors": ["Against 9 binding energies of H, O and small molecules on Ru, Rh and Ir, derived from measurements, the mean absolute error was 0.33 eV (29% of the mean size) in rev-vdW-DF2, 0.49 (43%) in r²SCAN+rVV10, 0.33 (29%) in optB88-vdW and 0.29 (25%) in RPBE. In rev-vdW-DF2, all of them were too strong. RPBE's error is mostly that of NH₃ and two alkanes, which it binds too weakly or not at all. In rev-vdW-DF2, 7 differences between them of over 0.2 eV (0.61 on average) were 25% off, and 100% had the right sign. So rev-vdW-DF2 missed our pass mark (0.2 eV and 25%, with differences under 50% off and 85% right in sign). Trends between faces are barely tested. No measured case had a halogen, a precursor or a large ligand, or was on Mo or a compound.", "No measured case had B, Si, P, a bare cluster or a C–C scission, and the error in an energy of formation grows with each atom.", "A random 75 early fragments were searched again, about three times as hard and from another seed. In rev-vdW-DF2 that found a state over 0.1 eV lower (3% of a mean formation energy) in 6 of them, by at most 0.8 eV. The larger ones among them had had about 50 to 65 starts on PET-MAD, where later ones have 112."], "formation_energy_eV": {"reaction": "5 CH4(g) → CCCCC* + 10 H2(g)", "rev-vdW-DF2": 7.49, "r²SCAN+rVV10": 8.03, "optB88-vdW": 7.79, "RPBE": 9.4, "range": "1.91 eV, 23% of their mean size (0.54 eV without RPBE)", "signs": "agree"}, "formation_energy_per_atom_eV": {"rev-vdW-DF2": 1.5, "r²SCAN+rVV10": 1.61, "optB88-vdW": 1.56, "RPBE": 1.88}, "in_rev-vdW-DF2": {"bonded": "C to 3 Rh (×3); C to 2 Rh (×2)", "bonds_to_the_slab_Å": {"C1–Rh(s)": [1.97, 2.05, 2.08], "C2–Rh(s)": [2.06, 2.1], "C3–Rh(s)": [2.06, 2.46, 2.46], "C4–Rh(s)": [2.06, 2.1], "C5–Rh(s)": [1.97, 2.05, 2.08]}, "own_bonds_Å": {"C1–C2": 1.44, "C2–C3": 1.47, "C3–C4": 1.47, "C4–C5": 1.44}, "bader_charge_e": -1.15, "bader_charges_e": {"C1": -0.32, "C2": -0.19, "C3": -0.14, "C4": -0.18, "C5": -0.32}, "work_function_eV": {"clean": 5.15, "with_it": 5.26}, "d_band_centre_of_the_bonded_atoms_when_clean_eV": -1.81, "largest_move_of_a_slab_atom_Å": 0.19, "wavenumbers_cm-1": "235 359 416 421 451 488 496 513 557 572 576 831 1010 1116 1140", "poses_and_their_eV_above_it_on_the_structures_mesh": [["C to 3 Rh (×3); C to 2 Rh (×2)", 0.0], ["C to 2 Rh (×4); C to 3 Rh", 0.02], ["C to 3 Rh (×2); C to 2 Rh (×3)", 0.08], ["C to 3 Rh (×2); C to 2 Rh (×3)", 0.11], ["C to 3 Rh (×2); C to 2 Rh (×2); C to 4 Rh", 0.14]], "structure_Å": "C1 0.00 0.00 0.14; C2 0.53 -1.27 0.56; C3 1.97 -1.56 0.50; C4 2.54 -2.91 0.56; C5 3.89 -3.18 0.14; Rh(s) -1.44 0.62 -1.18; Rh(s) 0.67 -1.05 -1.52; Rh(s) 0.99 1.54 -0.59; Rh(s) -0.77 -2.79 0.05; Rh(s) 2.73 -2.73 -1.52; Rh(s) 3.08 -0.19 -0.56; Rh(s) 1.31 -4.49 0.05; Rh(s) 4.79 -4.46 -1.18; Rh(s) 5.20 -1.90 -0.59"}, "run_times": ["a search for a fragment's poses with the learned potential PET-MAD (77 atoms): 505 s on 16 vCPUs (Intel Xeon).", "relaxations with a learned potential, and not DFT (77 atoms): 16 s on one shared H100.", "rev-vdW-DF2 relaxation of a slab, 6 runs (72 to 77 atoms): 34 to 256 s each on 16 vCPUs (AMD EPYC, Intel Xeon).", "rev-vdW-DF2 single point on a slab, with a search for lower electronic states, 4 runs (72 to 77 atoms): 15 to 589 s each on 16 vCPUs (AMD EPYC, Intel Xeon).", "r²SCAN+rVV10 single point on a slab, with a search for lower electronic states, 2 runs (72 to 77 atoms): 139 to 388 s each on 16 vCPUs (AMD EPYC, Intel Xeon).", "optB88-vdW single point on a slab, with a search for lower electronic states, 2 runs (72 to 77 atoms): 33 to 61 s each on 16 vCPUs (AMD EPYC).", "RPBE single point on a slab, with a search for lower electronic states, 2 runs (72 to 77 atoms): 38 to 61 s each on 16 vCPUs (AMD EPYC).", "rev-vdW-DF2 force constants of an adsorbate by finite differences in the DFT code (77 atoms): 484 s on 16 vCPUs (AMD EPYC)."]}